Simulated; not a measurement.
{"formula": "BaP3", "space_group": "P2_1/c", "property": "large polarons", "method": {"name": "r²SCAN+rVV10, by Fröhlich's model and Feynman's solution of it, from the band masses, the Born charges and the vibrations at Γ, with the response to a field in r²SCAN", "program": "dft", "known_error": "In our tests on six simple semiconductors and halides, the electrons' coupling lay within 20% of the value that follows from measurements in five (listed by Devreese, arXiv:cond-mat/0004497) and was half of it in CuCl (whose measured phonon we took from memory), and holes, edges of d or f bands and compounds of Pb, Bi or Po weren't tested."}, "notes": ["Masses are in electron masses, at the polar phonons' energy from each band edge, and α is the Fröhlich coupling. The model leaves out short-range forces, which can trap a carrier whatever its α.", "Here k is in the reciprocal vectors of the cell that is given.", "The remaining notes are on the crystal's structure and ground state.", "A real form can lie above another if it is made at high pressure or temperature. DFT can also misrank two forms, as r²SCAN puts rutile above anatase, and hcp Co above bcc.", "The gap in r²SCAN+rVV10 is typically 20 to 30% too narrow, by our tests."], "caution": "Some of these results are doubtful; see the notes after them.", "values": {"electron_frohlich_coupling": null, "electron_polaron_binding_meV": null, "electron_polaron_mass_m_e": null, "hole_frohlich_coupling": null, "hole_polaron_binding_meV": null, "hole_polaron_mass_m_e": null, "mean_longitudinal_polar_phonon_meV": 19}, "structure": {"cell": {"a": 6.502, "b": 7.759, "c": 8.19, "beta": 104.81}, "sites": [["Ba", "4e", 0.1894, 0.1133, 0.3027], ["P", "4e", 0.1964, 0.7281, 0.5423], ["P", "4e", 0.3098, 0.5396, 0.1865], ["P", "4e", 0.4609, 0.6311, 0.4443]], "relaxed_in": "r²SCAN+rVV10", "starting_structure": "a calculated one from the Materials Project"}, "ground_state": {"method": "r²SCAN+rVV10", "program": "dft", "energy_above_hull_meV_per_atom": 12, "magnetic_order": "none"}, "notes_on_the_results": {"notes": ["ε∞ is 8.97 and ε₀ is 15.1, and 1/ε∞ − 1/ε₀, as a mean over directions, is 0.0453. The longitudinal polar modes that screen most lie between 14 and 27 meV.", "Electrons, at a point near k = (0.5, 0.17, 0): the conductivity mass is 0.80, and α uses ⟨√m⟩² = 0.98. Summed over the polar modes, α is 1.23, and with a mean phonon of 19 meV the length √(ħ/2mω) is 14.4 Å. The polaron is bound by 23.6 meV, and its mass is 1.1. With the band's anisotropy, the coupling is taken to add to the polaron's mass as α = 1.49 would in a round band. By direction and band, the masses run from about 0.39 to 2.7 or more, so one mass stands for them only roughly. None of these numbers for the electrons counts as a value, since in r²SCAN+rVV10 another valley at a point near k = (0.48, 0.01, −0.46), or a flat stretch of the band, lies within 0.05 eV of their edge, and the model leaves that out.", "Holes, at a point near k = (0.5, 0.44, 0): the conductivity mass is 0.85, and α uses ⟨√m⟩² = 0.89. Summed over the polar modes, α is 1.16, and with a mean phonon of 19 meV the length √(ħ/2mω) is 15.1 Å. The polaron is bound by 22.1 meV, and its mass is 1.1. None of these numbers for the holes counts as a value, since in r²SCAN+rVV10 another valley at a point near k = (0, 0.2, 0), or a flat stretch of the band, lies within 0.05 eV of their edge, and the model leaves that out.", "The remaining notes are on the crystal's structure and ground state.", "The crystal lies 12 meV per atom above another structure of this formula, one from the Materials Project in space group C2/m."]}, "run_times": {"this_property": ["r²SCAN+rVV10 finite-difference Γ-point phonons with their ground state (16 atoms, 36 k-points): 92 s on 16 vCPUs (AMD EPYC).", "r²SCAN DFPT permittivity and Born charges with their ground state (16 atoms, 36 k-points, further k-points of its own for the field's response): 29 s on 16 vCPUs (AMD EPYC).", "r²SCAN+rVV10 single point with band energies, 6 runs (16 atoms, 24 k-points): from 6 s (bands at 30 k-points) to 18 s (bands at 197 k-points) on 16 vCPUs (AMD EPYC), summing to 66 s.", "r²SCAN+rVV10 single point with band energies, 3 runs (16 atoms, 24 k-points): from 8 s (bands at 1 k-point) to 12 s (bands at 13 k-points) on 4 vCPUs (AMD EPYC), summing to 29 s.", "Together these used 52 vCPU-minutes."]}}